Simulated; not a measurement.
{"formula": "Ta6Co16Ge7", "space_group": "Fm-3m", "property": "relaxed structure and formation energy", "method": {"name": "r²SCAN", "program": "dft", "known_error": "On magnetic metals in our tests, it missed measured formation enthalpies by 0.08 eV per atom and volumes by 2% on average. Its competing phases and elements may have used one too. Put on one zero, their energies agreed within 0.13 meV per atom in nine of ten, but about one magnetic run in fifty ended in another state."}, "notes": ["A learned potential took the relaxation's first steps, and DFT finished it. No distortion of lower symmetry was looked for, except any that an order of spins or orbitals brings, so the crystal may be unstable against one.", "The values with spin–orbit coupling rest on a further run, with no atom moved and the spins started along c. All the others leave it out.", "The hull is built from a list of measured and predicted phases of these elements, in the same method. Most of those were relaxed by a learned potential and then loosely by DFT, which in a few left the potential's cell as it was.", "In our tests the cohesive energies of 22 transition metals missed by 0.4 eV per atom on average, and a compound carries its elements' errors in proportion.", "The states at the Fermi level are averaged over about 0.1 eV.", "A label such as Co1 counts that element's sites, in the structure's order.", "The formation energy is relative to bcc Ta, ferromagnetic fcc Co (lower in r²SCAN than its usual form) and diamond Ge.", "Our list of phases has no other structure of this formula, so none was compared.", "r²SCAN puts the magnetic metals Cr, Fe and Co too low in energy beside many of their compounds, so one that has been made can seem unstable, most of all where that element is among its competing phases. In our tests, the formation energies of CoSb, Co₂P, Zr₂Co, HfCo₂, FeGe, FeSi and Cr₃Si lay about 0.1 to 0.2 eV per atom above measured ones, but those of Pt's alloys with Cr or Fe (CrPt₃, FePt, FePt₃ and Fe₃Pt) lay about as far below.", "r²SCAN can give a metal moments that are too large, or that the real one lacks, and can choose the wrong order."], "values": {"formation_energy_eV_per_atom": -0.208, "energy_above_hull_meV_per_atom": 94, "cohesive_energy_eV_per_atom": 5.4, "band_gap_eV": 0.0, "states_at_fermi_level_per_eV_per_atom": 0.54, "unenhanced_sommerfeld_coefficient_mJ_per_K2_per_mol_of_atoms": 1.28, "density_g_per_cm3": 11.61, "volume_Å3_per_atom": 12.51, "magnetic_order": "antiferromagnetic", "kind_of_order_is_decided_in_this_method": true, "net_moment_μB_per_formula_unit": 0.0, "formation_energy_with_spin_orbit_eV_per_atom": -0.209, "band_gap_with_spin_orbit_eV": 0.0, "states_at_fermi_level_with_spin_orbit_per_eV_per_atom": 0.55, "dimensions_of_bonding": 3, "is_polar": false, "nearest_neighbours_Å": {"Co–Ge": 2.31, "Ta–Co": 2.75}, "neighbours": {"Ta": "8 Co (4 at 2.75 and 4 at 2.80 Å), 4 Ge at 2.89 Å and 4 Ta at 3.21 Å", "Co1": "4 Ge (1 at 2.33 and 3 at 2.49 Å), 6 Co (3 at 2.53 and 3 at 2.69 Å) and 3 Ta at 2.80 Å", "Co2": "3 Ge at 2.31 Å, 6 Co (3 at 2.53 and 3 at 2.56 Å) and 3 Ta at 2.75 Å [icosahedron]", "Ge1": "8 Co at 2.33 Å [cube]", "Ge2": "8 Co (4 at 2.31 and 4 at 2.49 Å) and 4 Ta at 2.89 Å [icosahedron]"}, "lowest_mixture_of_other_formulas": [{"formula": "TaCoGe", "space_group": "F-43m", "share_of_atoms": 0.621, "formation_energy_eV_per_atom": -0.474, "structure_is_from": "Alexandria"}, {"formula": "Co", "share_of_atoms": 0.31}, {"formula": "CoGe", "space_group": "Pnma", "share_of_atoms": 0.069, "formation_energy_eV_per_atom": -0.104, "structure_is_by_analogy": true}], "energy_above_that_mixture_meV_per_atom": 94}, "structure": {"cell": {"a": 11.321}, "sites": [["Ta", "24e", 0.2997, 0, 0], ["Co", "32f", 0.1188, 0.1188, 0.1188], ["Co", "32f", 0.3299, 0.3299, 0.3299], ["Ge", "4a", 0, 0, 0], ["Ge", "24d", 0, 0.25, 0.25]], "relaxed_in": "r²SCAN", "before_relaxation": {"source": "a calculated one from the Materials Project", "space_group": "Fm-3m", "cell": {"a": 11.28}, "sites": [["Ta", "24e", 0.2983, 0, 0], ["Co", "32f", 0.1194, 0.1194, 0.1194], ["Co", "32f", 0.3337, 0.3337, 0.3337], ["Ge", "4a", 0, 0, 0], ["Ge", "24d", 0, 0.25, 0.25]]}}, "notes_on_the_results": {"notes": ["The relaxed crystal is itself among the listed phases, one from the Materials Project, and the Materials Project or the COD lists a sample in its space group."]}, "run_times": {"relaxation_and_ground_state": ["The learned potential PET-OMat, first guess at the structure, which DFT may not use (29 atoms): 7 s on 4 vCPUs (Intel Xeon).", "r²SCAN single point, 12 runs: from 20 s (29 atoms, 5×5×5 k-mesh, light settings) to 9.8 min (58 atoms, 64 k-points, spin-polarised, light settings) on 4 vCPUs, summing to 40 min.", "r²SCAN single point, 13 runs (spin-polarised): from 17 s (29 atoms, 5×5×5 k-mesh, light settings) to 67 s (58 atoms, 64 k-points, light settings) on 16 vCPUs, summing to 7.3 min.", "r²SCAN single point, 3 runs (58 atoms, 64 k-points, spin-polarised, light settings): 4 to 5 s each on one H100 GPU, summing to 13 s.", "r²SCAN relaxation, 4 runs (spin-polarised): from 21 s (29 atoms, 5×5×5 k-mesh, 5 steps) to 3.9 min (58 atoms, 64 k-points, 6 steps) on 16 vCPUs (AMD EPYC), summing to 7.1 min.", "r²SCAN single point, 19 runs (spin-polarised, light settings): from 57 s to 11 min (both of those: 29 atoms, 5×5×5 k-mesh) on 16 vCPUs (AMD EPYC), summing to 80 min.", "r²SCAN single point, 12 runs (29 atoms, 5×5×5 k-mesh, spin-polarised, light settings): 3.1 to 25 min each on 4 vCPUs, summing to 2.1 h.", "r²SCAN single point, 10 runs (29 atoms, 5×5×5 k-mesh, spin-polarised, light settings): 41 s to 6.5 min each on one H100 GPU, summing to 33 min.", "r²SCAN single point, 16 runs (29 atoms, 5×5×5 k-mesh, spin-polarised, light settings): 3.0 to 12 min each on 32 vCPUs, summing to 1.8 h.", "r²SCAN single point, with its SCF unconverged, 11 runs (29 atoms, 5×5×5 k-mesh, spin-polarised, light settings): 5.4 to 21 min each on 16 vCPUs, summing to 2.0 h.", "r²SCAN single point, with its SCF unconverged, 5 runs (29 atoms, 5×5×5 k-mesh, spin-polarised, light settings): 24 to 39 min each on 4 vCPUs, summing to 2.7 h.", "r²SCAN relaxation, with its SCF unconverged (29 atoms, 5×5×5 k-mesh, spin-polarised): 4.1 min on 16 vCPUs (AMD EPYC).", "r²SCAN relaxation (29 atoms, 5×5×5 k-mesh, spin-polarised, 2 steps): 9.2 min on 16 vCPUs (AMD EPYC).", "r²SCAN single point with band energies (29 atoms, 6×6×6 k-mesh, bands at 29 k-points, spin-polarised): 64 s on 16 vCPUs (AMD EPYC).", "r²SCAN single point with density of states (29 atoms, 4×4×4 k-mesh, 8×8×8 k-mesh for the density of states, spin-polarised): 45 s on 16 vCPUs (AMD EPYC).", "r²SCAN+SOC single point with density of states (29 atoms, 4×4×4 k-mesh, 8×8×8 k-mesh for the density of states): 35 min on 16 vCPUs (AMD EPYC).", "Together these used 148 vCPU-hours and 34 min of an H100."]}}